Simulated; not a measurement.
{"formula": "ZrTaNbIr", "space_group": "F-43m", "property": "Mössbauer parameters", "of": {"nucleus": "193Ir"}, "method": {"name": "r²SCAN", "program": "dft", "known_error": "In our tests its isomer shifts missed 7 measured ones by 0.12 mm/s on average, of a range of 2.5, but none was in an alloy."}, "notes": ["The parameters are for atoms at rest. They are calculated with harder PAW data than usual. Velocities are for the γ ray of 73 keV.", "The isomer shift is against Ir metal, from the density at the nucleus by a straight line that is fitted to the measured shifts of 7 sites. So few sites make the known error itself unsure, and five of them are complex ions, which we calculated in salts of our own choice.", "The values leave out spin–orbit coupling."], "structure": {"cell": {"a": 6.535}, "sites": [["Zr", "4a", 0, 0, 0], ["Ta", "4b", 0.5, 0.5, 0.5], ["Nb", "4c", 0.25, 0.25, 0.25], ["Ir", "4d", 0.75, 0.75, 0.75]], "relaxed_in": "r²SCAN", "starting_structure": "a calculated one from the Alexandria database"}, "values": {"sites": {"Ir": {"isomer_shift_mm_per_s": 1.29, "quadrupole_splitting_mm_per_s": 0}}}, "ground_state": {"method": "r²SCAN", "program": "dft", "energy_above_hull_meV_per_atom": 104, "magnetic_order": "none"}, "notes_on_the_results": {"notes": ["By Löwdin's projections, Ir's d orbitals hold 7.84 electrons. These counts move charge from anions to cations, so they compare only between sites with like neighbours, and to about 0.03 electron."]}, "run_times": {"this_property": ["r²SCAN single point with electric field gradients, 2 runs (4 atoms, 800 eV cutoff): 95 s (18×18×18 k-mesh) and 2.5 min (24×24×24 k-mesh) on 4 vCPUs (Intel Xeon).", "r²SCAN single point (4 atoms, 15×15×15 k-mesh): 19 s on 4 vCPUs (Intel Xeon).", "Together these used 18 vCPU-minutes."]}}